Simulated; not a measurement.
{"formula": "CaMgAsI", "space_group": "R-3m", "property": "one free layer's structure and bands, and the energy to peel it off the crystal", "method": {"name": "r²SCAN+rVV10, with HSE06 for the gap that is marked so", "program": "dft", "known_error": "In our tests its exfoliation energies lay within the wide scatter of measurements for three crystals and 35% under the one measurement for a fourth, the gaps of 11 monolayers were on average a fifth narrower than tunnelling spectra give on a substrate (which itself narrows them), and the ionisation energies of three dichalcogenides were within 0.15 eV of the usual values on a substrate, so that with the narrow gaps their affinities came out 0.4 to 0.6 eV too large, while wide-gap BN's ionisation energy was 1.5 eV too small. Those tests were all without HSE06."}, "notes": ["The layer's other figures leave out spin–orbit coupling.", "The shortest contact between the crystal's layers is I–I.", "The layer was relaxed with about 14 Å of vacuum between its images, keeping its symmetry, and wasn't tested for distortions or unstable vibrations. Its cell is converged to about 0.3% by its stress, with any steps made between relaxations in fixed cells.", "The space group and the ground state are the bulk crystal's, as are the sizes of the errors in the later notes, though their warnings about the method hold for the layer too.", "The remaining notes are on the crystal's structure and ground state.", "The gap in r²SCAN+rVV10 is typically 20 to 30% too narrow, by our tests.", "With spin–orbit coupling a gap in r²SCAN+rVV10 is usually too narrow, so it needn't be nearer the real one than the gap without."], "caution": "Some of these results are doubtful; see the notes after them.", "structure": {"free_layer": {"layer_group_in_its_standard_setting": "p-3m1", "cell": {"a": 4.362, "b": 4.362, "gamma": 120.0}, "columns": ["element", "x", "y", "height_Å"], "atoms": [["Ca", 0.0, 0.0, -3.542], ["Ca", 0.0, 0.0, 3.542], ["Mg", 0.3333, 0.6667, -0.947], ["Mg", 0.6667, 0.3333, 0.947], ["As", 0.6667, 0.3333, -1.768], ["As", 0.3333, 0.6667, 1.768], ["I", 0.3333, 0.6667, -5.36], ["I", 0.6667, 0.3333, 5.36]], "relaxed_in": "r²SCAN+rVV10"}, "bulk_crystal": {"cell": {"a": 4.362, "c": 42.595}, "sites": [["Ca", "6c", 0, 0, 0.0832], ["Mg", "6c", 0, 0, 0.3111], ["As", "6c", 0, 0, 0.3748], ["I", "6c", 0, 0, 0.2075]], "relaxed_in": "r²SCAN+rVV10", "starting_structure": "a calculated one from the Alexandria database"}}, "values": {"exfoliation_energy_meV_per_Å2": 11.9, "exfoliation_energy_meV_per_atom": 25, "exfoliation_energy_from_a_better_stacking_meV_per_Å2": 12.2, "layer_band_gap_eV": 2.25, "layer_gap_is_direct": false, "layer_least_direct_gap_eV": 2.9, "layer_valence_top_at": "Γ", "layer_conduction_bottom_at": "M", "layer_band_gap_hse06_eV": 2.54, "layer_band_gap_with_spin_orbit_eV": 2.13, "layer_ionisation_energy_eV": 6.04, "layer_electron_affinity_eV": 3.79, "layer_magnetic_order": "none", "layer_thickness_between_outermost_nuclei_Å": 10.72, "layer_strain_when_freed_percent": 0.0, "layer_spacing_in_the_crystal_Å": 14.2, "shortest_contact_between_layers_Å": 4.29}, "ground_state": {"method": "r²SCAN+rVV10", "program": "dft", "energy_above_hull_meV_per_atom": 5, "magnetic_order": "none"}, "notes_on_the_results": {"notes": ["By an estimate from runs of rigid layers, the crystal would gain 0.3 meV/Å² by sliding its layers to another stacking.", "Where the edges lie is less sure than the gap, since other valleys may come close.", "In HSE06, by the DFT code, at the same positions and without spin–orbit coupling, the layer's gap is 2.54 eV, indirect by 0.71 eV. The crystal's gap in HSE06 is 2.51 eV.", "In the DFT code's r²SCAN+rVV10, the layer's gap is 2.13 eV with spin–orbit coupling and 2.25 eV without."]}, "run_times": {"this_property": ["r²SCAN+rVV10 single point, 6 runs (8 atoms): from 9 s (36 k-points, cell with vacuum) to 18 s (72 k-points) on 4 vCPUs (Intel Xeon), summing to 70 s.", "r²SCAN+rVV10 relaxation in a fixed cell (8 atoms, 36 k-points, cell with vacuum, 2 steps): 13 s on 4 vCPUs (Intel Xeon).", "r²SCAN+rVV10 single point with band energies, 4 runs (8 atoms, cell with vacuum): from 15 s (27 k-points, bands at 11 k-points) to 24 s (36 k-points, bands at 32 k-points) on 4 vCPUs (Intel Xeon), summing to 76 s.", "HSE06 single point with band energies, 2 runs (8 atoms, bands at 2 k-points): 16 s (27 k-points, cell with vacuum) and 35 s (49 k-points) on 16 vCPUs (Intel Xeon).", "r²SCAN+rVV10+SOC single point with band energies, 2 runs (8 atoms, 25 k-points, cell with vacuum): 5 s (with a search for the band edges over many further k-points) and 9 s (bands at 10 k-points) on 16 vCPUs.", "Together these used 28 vCPU-minutes."]}}